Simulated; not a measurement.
{"material": "amorphous SiO₂/largely crystalline HfO₂ with an oxide layer of 50% Ba and 50% Li", "family": "dipole layers between amorphous silica and largely crystalline hafnia", "design": {"dopant": "Li", "codopant": "Ba", "share": 50}, "added_cations_1e14_per_cm2": {"Ba": 3.63, "Li": 3.63}, "method": "Learned potentials made this structure. NEP89 quenched the two films, and PET-MAD relaxed them, and then, with every mass set to 25 u, melted the middle of the stack at 5000 K, held it at 3200 K for 4.5 ps, cooled it to 1400 K in 9 ps and then to 100 K, and relaxed it. r²SCAN at 500 eV (PAW, Γ point, dipole correction) then relaxed it for up to 12 steps, towards 0.12 eV/Å. Atoms tagged 0 stayed where the potentials put them, and those tagged 2 moved as one body. The undoped stacks' and crystalline oxides' values were calculated beforehand in the DFT code, with the same PAW files. A threshold shift is the vacuum step of a blank, which is the same stack with a layer of HfO₂, less this stack's.", "check_against_measurements": "This method missed its check: for six elements, differences between mean shifts were 0.32 V off, where 0.25 was allowed and predicting no change gives 0.44. That supports a large change's direction, and not its size. The other quantities are unchecked. No measured shift was compared for Ba. No measured shift was compared for Li.", "limits": "There is no silicon channel, gate metal or fixed charge, and the layer was put at the interface by hand. The potentials have no explicit long-range electrostatics. PET-MAD's energies favour large dipoles more than r²SCAN's do, so it probably exaggerates differences between layers. The slab's free faces can set its gap. The melt's height is fixed by an assumed volume for each oxide, which the added thickness mostly repeats.", "note": "This is one small glass. Its step scatters from glass to glass by 0.6 to 1.2 V, depending on the layer, so only the mean of many is a prediction. A state's shares are as the DFT code divides it among the atoms, and another division would give other shares.", "zero_of_the_shifts": "The blank only adds HfO₂ to HfO₂, which should shift nothing, yet its vacuum step lies 0.26 ± 0.05 V from that of the stack with no layer, for an unknown cause. So the zero of these shifts is unsure by about that much, and those from the blank were mostly more negative than the measured ones.", "threshold_shift_of_all_cells_V": {"mean": -1.158, "standard_error": 0.077, "cells": 126, "mean_from_the_stack_with_no_layer": -0.893}, "r2SCAN": {"vacuum_step_hafnia_less_silica_eV": -0.254, "slab_gap_eV": 4.137, "highest_filled_state_shares": {"O": 0.95, "Si": 0.0, "Hf": 0.04, "Li": 0.0, "Ba": 0.0}, "lowest_empty_state_shares": {"O": 0.58, "Si": 0.07, "Hf": 0.18, "Li": 0.05, "Ba": 0.13}, "threshold_shift_V": -1.33, "largest_force_left_eV_per_angstrom": 0.078, "dopants": {"Ba": {"effective_coordination_number": 5.41, "oxygen_bond_angstrom": 2.672, "share_of_its_oxygens_on_Si": 0.56, "share_of_its_oxygens_on_Hf": 0.56}, "Li": {"effective_coordination_number": 2.71, "oxygen_bond_angstrom": 1.886, "share_of_its_oxygens_on_Si": 0.82, "share_of_its_oxygens_on_Hf": 0.27}}, "Si_O_Si_bridges": 42, "oxygens_on_one_Si": 12, "O_O_bonds": 0}, "structure_from_the_learned_potentials": {"cell_angstrom": [10.5, 10.5, 29.0], "elements": "O O Si O O O O Si O O O Si O O O Si O Si Si O O O O O O O Si O Si Si O O O Si O O Si O Si O Si O O O O Si O O Si O Si O O O O Si O O Si O O Si Si O O Si Si O Si Si O O O Hf O Hf O Hf Hf Hf Hf Hf O O O O O Hf O O O O O O O Hf O Hf O Hf O Hf O O Hf O Hf O Hf O O O Hf O O O O Hf O O O O O Hf O Hf Hf O O O Hf O Hf O O O O Hf O Hf O O O O O O Li Ba Ba Li O Ba Li O O Ba O Li", "tags": "01110110011110011111010011011001010100000110011000001100011110110000110111122212122222121112121122212221112212111122212212121121121111112222212111111111111111", "positions_angstrom": [[8.967, 6.445, 8.473], [0.044, 8.395, 16.074], [1.412, 3.338, 12.227], [4.78, 7.047, 9.883], [9.405, 0.626, 8.359], [9.669, 6.049, 15.218], [9.208, 4.663, 10.525], [9.169, 3.607, 6.604], [5.308, 5.463, 5.645], [2.928, 1.413, 17.311], [6.624, 5.349, 11.148], [7.174, 6.78, 11.859], [3.627, 7.983, 12.189], [7.286, 8.563, 8.237], [1.901, 3.538, 7.886], [10.481, 0.563, 11.848], [9.005, 0.402, 10.998], [2.059, 4.334, 9.293], [9.846, 10.347, 9.676], [3.053, 9.281, 9.958], [4.008, 9.13, 7.726], [3.656, 4.707, 9.457], [6.119, 5.39, 8.078], [0.86, 5.498, 9.146], [3.962, 1.416, 14.834], [7.477, 0.834, 13.539], [3.455, 10.267, 8.721], [6.444, 7.601, 12.973], [5.096, 0.552, 10.812], [6.698, 5.622, 6.526], [3.082, 10.198, 5.564], [0.77, 0.18, 10.428], [2.336, 0.606, 7.897], [9.321, 7.321, 16.086], [7.866, 4.524, 6.179], [0.438, 2.014, 12.38], [9.377, 0.523, 6.732], [7.292, 7.122, 6.17], [1.704, 3.716, 6.283], [3.676, 7.601, 5.43], [1.979, 0.696, 6.303], [10.319, 9.987, 13.004], [5.392, 9.444, 10.968], [3.804, 6.419, 7.61], [4.608, 0.813, 9.244], [2.986, 0.532, 15.907], [7.924, 3.202, 12.352], [8.884, 2.026, 6.28], [8.414, 7.812, 9.147], [9.402, 3.874, 8.189], [4.685, 5.792, 8.801], [0.396, 0.261, 6.155], [1.722, 3.476, 10.622], [2.83, 3.012, 13.035], [2.661, 4.949, 5.721], [9.754, 5.168, 9.094], [0.123, 4.007, 5.922], [0.797, 4.595, 12.958], [6.868, 1.977, 12.627], [4.057, 0.874, 12.085], [7.833, 7.645, 10.657], [7.172, 8.71, 6.603], [8.024, 4.596, 11.595], [6.39, 1.45, 11.136], [8.358, 9.813, 6.234], [4.127, 9.036, 6.109], [3.829, 6.07, 6.027], [2.122, 2.226, 5.727], [4.14, 8.308, 10.726], [4.051, 1.99, 13.307], [5.762, 9.239, 5.937], [9.703, 8.774, 9.349], [8.94, 4.362, 17.963], [7.313, 3.079, 18.411], [0.379, 2.931, 16.126], [3.886, 9.382, 22.035], [0.384, 5.501, 23.515], [2.133, 1.546, 23.138], [3.657, 7.941, 17.351], [7.381, 4.138, 22.045], [5.547, 5.872, 19.371], [2.134, 6.798, 23.143], [9.124, 5.549, 21.563], [7.386, 7.946, 23.57], [9.122, 0.298, 21.552], [0.384, 7.944, 23.566], [3.981, 9.688, 19.89], [0.383, 4.135, 22.04], [7.4, 9.615, 19.905], [3.913, 9.687, 16.091], [8.891, 1.844, 17.837], [5.636, 8.268, 21.754], [5.606, 4.421, 17.9], [2.133, 5.548, 21.56], [0.347, 6.903, 19.72], [0.412, 8.334, 18.245], [7.381, 2.693, 23.567], [7.383, 9.384, 22.035], [9.13, 3.022, 21.751], [9.113, 5.741, 19.464], [9.133, 8.268, 21.751], [0.382, 9.383, 22.036], [7.378, 0.251, 23.509], [0.309, 4.375, 19.837], [7.365, 8.402, 18.098], [0.408, 9.647, 19.915], [9.129, 1.548, 23.137], [5.632, 3.022, 21.754], [2.277, 0.32, 19.393], [5.635, 5.55, 21.561], [7.356, 1.654, 19.808], [9.247, 6.996, 17.748], [0.126, 3.126, 17.997], [1.632, 0.218, 15.166], [3.885, 0.248, 23.508], [2.135, 3.019, 21.748], [0.384, 2.692, 23.56], [9.146, 0.489, 19.432], [5.631, 0.299, 21.55], [3.884, 7.943, 23.565], [7.33, 4.402, 19.942], [2.134, 8.269, 21.751], [5.651, 7.215, 17.656], [5.635, 6.797, 23.148], [5.678, 1.913, 17.81], [3.963, 3.054, 18.299], [5.631, 1.544, 23.138], [1.818, 6.833, 17.656], [3.905, 4.402, 19.892], [0.375, 0.251, 23.508], [5.651, 0.425, 19.439], [0.562, 1.525, 19.169], [2.061, 5.675, 19.377], [9.156, 9.595, 17.996], [2.131, 9.371, 17.985], [3.86, 1.698, 19.71], [7.38, 5.502, 23.525], [9.132, 6.799, 23.147], [3.88, 2.691, 23.567], [3.884, 4.135, 22.042], [2.131, 0.296, 21.555], [2.164, 4.087, 17.972], [3.883, 5.501, 23.517], [3.766, 6.86, 19.272], [6.04, 9.838, 17.79], [8.361, 5.852, 12.633], [5.503, 0.375, 16.391], [9.683, 0.676, 15.402], [6.076, 6.183, 15.239], [8.226, 9.92, 12.512], [7.363, 6.904, 19.53], [1.684, 4.981, 15.435], [9.779, 5.313, 13.611], [3.657, 6.92, 15.687], [5.52, 2.712, 13.267], [1.812, 8.502, 13.939], [7.827, 7.993, 15.994], [5.164, 8.859, 12.911]]}, "structure_after_r2SCAN": {"cell_angstrom": [10.5, 10.5, 29.0], "elements": "O O Si O O O O Si O O O Si O O O Si O Si Si O O O O O O O Si O Si Si O O O Si O O Si O Si O Si O O O O Si O O Si O Si O O O O Si O O Si O O Si Si O O Si Si O Si Si O O O Hf O Hf O Hf Hf Hf Hf Hf O O O O O Hf O O O O O O O Hf O Hf O Hf O Hf O O Hf O Hf O Hf O O O Hf O O O O Hf O O O O O Hf O Hf Hf O O O Hf O Hf O O O O Hf O Hf O O O O O O Li Ba Ba Li O Ba Li O O Ba O Li", "tags": "01110110011110011111010011011001010100000110011000001100011110110000110111122212122222121112121122212221112212111122212212121121121111112222212111111111111111", "positions_angstrom": [[8.967, 6.445, 8.473], [0.287, 8.499, 15.927], [1.495, 3.297, 12.151], [4.826, 7.046, 9.858], [9.405, 0.626, 8.359], [10.104, 6.198, 14.939], [9.262, 4.683, 10.539], [9.169, 3.607, 6.604], [5.308, 5.463, 5.645], [3.166, 1.346, 17.18], [6.656, 5.258, 11.07], [7.143, 6.7, 11.806], [3.636, 7.914, 12.134], [7.286, 8.563, 8.237], [1.901, 3.538, 7.886], [10.559, 0.538, 11.811], [9.06, 0.424, 10.997], [2.058, 4.333, 9.284], [9.862, 10.349, 9.668], [3.066, 9.266, 9.947], [4.008, 9.13, 7.726], [3.645, 4.724, 9.462], [6.119, 5.39, 8.078], [0.86, 5.498, 9.146], [4.134, 1.525, 14.756], [7.505, 0.8, 13.515], [3.455, 10.267, 8.721], [6.385, 7.491, 12.91], [5.144, 0.517, 10.785], [6.698, 5.622, 6.526], [3.082, 10.198, 5.564], [0.811, 0.162, 10.375], [2.336, 0.606, 7.897], [9.62, 7.371, 15.88], [7.866, 4.524, 6.179], [0.56, 1.956, 12.382], [9.377, 0.523, 6.732], [7.292, 7.122, 6.17], [1.704, 3.716, 6.283], [3.676, 7.601, 5.43], [1.979, 0.696, 6.303], [10.372, 9.933, 12.935], [5.413, 9.412, 10.942], [3.804, 6.419, 7.61], [4.608, 0.813, 9.244], [3.222, 0.505, 15.749], [8.036, 3.111, 12.258], [8.884, 2.026, 6.28], [8.414, 7.812, 9.147], [9.402, 3.874, 8.189], [4.685, 5.792, 8.801], [0.396, 0.261, 6.155], [1.738, 3.38, 10.539], [2.94, 3.051, 12.935], [2.661, 4.949, 5.721], [9.754, 5.168, 9.094], [0.123, 4.007, 5.922], [0.896, 4.591, 12.803], [6.946, 1.924, 12.552], [4.119, 0.874, 12.045], [7.841, 7.596, 10.649], [7.172, 8.71, 6.603], [8.051, 4.536, 11.567], [6.468, 1.377, 11.071], [8.358, 9.813, 6.234], [4.127, 9.036, 6.109], [3.829, 6.07, 6.027], [2.122, 2.226, 5.727], [4.17, 8.296, 10.701], [4.159, 2.03, 13.217], [5.762, 9.239, 5.937], [9.697, 8.775, 9.356], [9.229, 4.351, 17.72], [7.605, 3.056, 18.188], [0.681, 2.924, 15.915], [4.19, 9.361, 21.798], [0.689, 5.48, 23.278], [2.437, 1.524, 22.901], [3.955, 7.929, 17.145], [7.686, 4.117, 21.808], [5.851, 5.849, 19.147], [2.439, 6.776, 22.906], [9.428, 5.527, 21.326], [7.69, 7.924, 23.332], [9.426, 0.276, 21.315], [0.688, 7.922, 23.328], [4.287, 9.663, 19.63], [0.688, 4.114, 21.803], [7.678, 9.595, 19.674], [4.2, 9.693, 15.852], [9.19, 1.838, 17.625], [5.941, 8.246, 21.517], [5.906, 4.408, 17.648], [2.437, 5.526, 21.322], [0.642, 6.878, 19.501], [0.712, 8.326, 18.046], [7.686, 2.672, 23.33], [7.688, 9.363, 21.798], [9.435, 3.0, 21.514], [9.41, 5.722, 19.232], [9.437, 8.246, 21.514], [0.687, 9.362, 21.799], [7.682, 0.23, 23.272], [0.609, 4.353, 19.595], [7.653, 8.393, 17.889], [0.706, 9.633, 19.684], [9.434, 1.526, 22.9], [5.936, 3.0, 21.516], [2.583, 0.31, 19.159], [5.939, 5.528, 21.324], [7.646, 1.641, 19.58], [9.553, 6.975, 17.512], [0.425, 3.115, 17.786], [1.879, 0.195, 14.985], [4.19, 0.227, 23.271], [2.44, 2.997, 21.511], [0.688, 2.67, 23.323], [9.442, 0.48, 19.216], [5.935, 0.277, 21.312], [4.188, 7.921, 23.328], [7.622, 4.385, 19.702], [2.438, 8.247, 21.514], [5.947, 7.202, 17.467], [5.94, 6.776, 22.911], [5.962, 1.888, 17.578], [4.257, 3.031, 18.086], [5.936, 1.522, 22.901], [2.111, 6.824, 17.426], [4.22, 4.381, 19.655], [0.68, 0.229, 23.271], [5.943, 0.402, 19.202], [0.852, 1.505, 18.944], [2.361, 5.658, 19.144], [9.434, 9.588, 17.8], [2.427, 9.348, 17.757], [4.166, 1.69, 19.505], [7.685, 5.48, 23.288], [9.437, 6.777, 22.91], [4.185, 2.669, 23.33], [4.188, 4.113, 21.805], [2.435, 0.274, 21.318], [2.468, 4.066, 17.744], [4.188, 5.479, 23.28], [4.059, 6.832, 19.046], [6.335, 9.819, 17.542], [8.314, 5.78, 12.639], [5.806, 0.365, 16.142], [9.925, 0.689, 15.294], [6.354, 6.061, 15.156], [8.332, 9.897, 12.551], [7.675, 6.885, 19.306], [2.003, 4.954, 15.196], [9.964, 5.463, 13.363], [3.981, 6.897, 15.498], [5.623, 2.752, 13.115], [1.85, 8.438, 13.839], [8.109, 7.974, 15.765], [5.091, 8.715, 13.032]]}, "run_times": ["melt and quench of 2 cells with the learned potential PET-MAD, 64 runs (158 atoms): 1,966 to 4,964 s each on 4 vCPUs (AMD EPYC, Intel Xeon).", "r²SCAN relaxation, 126 runs (158 atoms): 101 to 1,729 s each on 16 vCPUs (AMD EPYC, Intel Xeon).", "HSE06 single point, 4 runs (158 atoms): 410 to 620 s each on 16 vCPUs (AMD EPYC)."]}